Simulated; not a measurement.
{"property": "the formation energy and dipole of a step, from a vicinal face", "crystal": "fcc Al", "terrace": "(111)", "step": "the open step along [11-2]", "vicinal_face": "(465)", "PBEsol_sizes_ang": {"terraces' width": 14.2, "step's period": 4.92, "step's height": 2.32}, "series": ["The open step along [11-2] on Al(111), by the terraces' width", "The open step along [11-2] between (111) terraces, on the (465) faces of fcc crystals, by the crystal"], "method": "Plane-wave PAW DFT in VASP 6.6.1, in r²SCAN+rVV10, PBEsol, RPBE and LDA, with the dataset Al (made for PBE), a cutoff of 400 eV and 0.6 eV of first-order Methfessel–Paxton smearing, from which the energies are extrapolated to none. In rVV10, b is 11.95. PBEsol relaxed the atoms, keeping their symmetry, until no force passed 0.008 eV/Å, with rough real-space projectors and 36 k-points in the whole zone. Each method's energy is a single point on that structure, stretched to the method's own bulk lattice, on 104 k-points in PBEsol and as dense a mesh in the others. Each slab's energy includes a small correction for the truncation of its Ewald sum. The runs have no spin. There is no spin–orbit, zero-point or thermal term. No reconstruction was tried, though some real faces and edges have one.", "definitions": "A vicinal face is a regular staircase of terraces and steps, each one layer high. The step's energy is the face's energy less that of its terraces, for each period or length of step, so it includes the steps' interaction at this spacing. The terraces' part is read from a straight line through the energies of relaxed flat slabs of 6 to 16 layers, whose single points have 1521 k-points, at as many Al atoms for the area projected on the terrace. That fit, and the mean that gives the terrace's work function, weight the thicker slabs more. The dipole is the fall in the work function from the flat terrace's, times the face's area for each period of step and the vacuum's permittivity, and is positive with its positive end outward. Each slab was cut from the bulk crystal with a centre of inversion, so that its two faces are alike, and no atom is held. Lengths are in Å, and atoms are listed from the outermost in. Neighbours are those within 3.41 Å as cut. An atom's move and the mean change in its distances to them are from the slab as cut.", "known_errors": "This method missed our check against 13 measured step energies, some of which are free energies at high temperature. r²SCAN+rVV10's median error was 17% (PBEsol 11%, LDA 14%, RPBE 41%), within our mark of 20%, but only 61% of clearly different pairs came in the right order, where we asked for 80%. Its eight values on Cu, Ag, Pt and Pb were all within 20%, and two on TiN(100) within 31%. On Nb(110) it was five times the measured value, whose surface probably held oxygen. Its dipoles were 28% under the measured one on Cu(111), and 76% under on Pt(111). In PBEsol tests, steps' energies on Cu(111), Cu(100), Ru(0001), Mo(110) and Ir(111) stayed within ±1.5% in slabs 16 to 24 Å thick. Al's were up to 17% higher at 18 Å than at 24 Å with a denser k-mesh and wider smearing, and their dipoles were up to 3.5 times as large, or of the other sign. From 24 to 36 Å, four of Al's then stayed within ±3%, though their dipoles still moved by 10 to 28%. One on Ir(110) varied by ±9% from 18 to 30 Å, one on Pb(100) by ±10% from 18 to 24 Å, and one on Pb(111) by ±13% from 18 to 36 Å. On wide terraces of Cu and Ag, a k-mesh 1.7 times as dense each way moved them by 1 to 3%. Relaxing in each method moved those on Cu, Ru, Mo and TiN(100) by at most 0.5%. None of 13 steps found a lower structure when shaken in a cell twice as long.", "step_energy_meV_per_period": {"r²SCAN+rVV10": 501, "PBEsol": 468, "RPBE": 382, "LDA": 454}, "step_energy_meV_per_ang": {"r²SCAN+rVV10": 102.7, "PBEsol": 95.2, "RPBE": 76.7, "LDA": 93.0}, "changes_in_PBEsol's_energy_per_period_in_numerical_checks": {"a slab about 18 Å thick in place of 24": "+17 meV (4%)", "a k-mesh about 1.25 times as coarse each way": "-1 meV (0%)", "the two flat slabs of the nearest thicknesses in place of the line through all": "-7 meV (2%)"}, "vicinal_face's_surface_energy_J_per_m2": {"r²SCAN+rVV10": 1.192, "PBEsol": 1.059, "RPBE": 0.82, "LDA": 1.065}, "vicinal_face's_work_function_eV": {"PBEsol": 4.13, "RPBE": 4.01, "LDA": 4.24}, "left_out": "That work function and the dipole aren't given in r²SCAN+rVV10, where the runs met their tolerance on the energy before the densities had settled enough for those.", "change_in_PBEsol's_dipole_on_the_thinner_slab": "-0.042 debye (79%)", "in_PBEsol": {"missing_neighbours_per_period_beyond_the_terraces'": 4.0, "estimate_from_the_terrace's_energy_and_square_roots_of_neighbour_counts_meV_per_period": 642, "fall_in_the_step's_energy_by_relaxation_meV_per_period": 76, "slab": {"face": "(465)", "atoms": {"Al": 104}, "thickness_in_the_terrace's_layers": 10.4, "cell_ang": [[4.919, 0.0, 0.0], [-1.64, 14.387, 0.0], [0.0, 0.0, 35.6]], "upper_face's_atoms_that_lack_neighbours": ["Al at 2.10 0.08 29.49; 6 neighbours; moved by +0.05 -0.15 -0.10; bonds -2.5%", "Al at 2.91 13.19 29.31; 8 neighbours; moved by +0.04 -0.03 -0.05; bonds -0.6%", "Al at 0.43 11.74 29.07; 9 neighbours; moved by +0.02 -0.08 -0.06; bonds -0.6%", "Al at 2.88 10.41 28.88; 9 neighbours; moved by +0.01 -0.01 -0.02; bonds -0.3%", "Al at 0.41 9.00 28.67; 9 neighbours; moved by +0.00 -0.02 +0.00; bonds -0.2%", "Al at 2.87 7.62 28.46; 9 neighbours; moved by +0.00 +0.01 +0.02; bonds -0.1%", "Al at 0.41 6.23 28.23; 9 neighbours; moved by +0.00 +0.02 +0.02; bonds -0.2%", "Al at 2.87 4.85 28.01; 9 neighbours; moved by +0.00 +0.04 +0.03; bonds -0.2%", "Al at 0.41 3.46 27.80; 9 neighbours; moved by +0.00 +0.05 +0.05; bonds -0.2%", "Al at 2.87 2.06 27.70; 10 neighbours; moved by +0.00 +0.05 +0.17; bonds +1.0%", "Al at 0.39 0.68 27.35; 11 neighbours; moved by -0.02 +0.07 +0.06; bonds +0.4%"]}}, "terrace's_surface_energy_J_per_m2": {"r²SCAN+rVV10": 1.091, "PBEsol": 0.966, "RPBE": 0.746, "LDA": 0.974}, "terrace's_work_function_eV": {"r²SCAN+rVV10": 4.14, "PBEsol": 4.1, "RPBE": 3.98, "LDA": 4.21}, "bulk_lattices_ang": {"r²SCAN+rVV10": {"a": 3.983}, "PBEsol": {"a": 4.016}, "RPBE": {"a": 4.061}, "LDA": {"a": 3.99}}, "doubts": ["Some of these results are doubtful; see the notes after them."], "notes_on_the_results": {"doubts": ["The thinner slab moves PBEsol's dipole of -0.053 debye by 0.042, so the dipoles are only rough."]}, "run_times": ["r²SCAN+rVV10 fit of a bulk lattice, in VASP (1 atoms): 88 s on 16 vCPUs (AMD EPYC).", "PBEsol fit of a bulk lattice, in VASP (1 atoms): 15 s on 16 vCPUs (AMD EPYC).", "RPBE fit of a bulk lattice, in VASP (1 atoms): 16 s on 16 vCPUs (Intel Xeon).", "LDA fit of a bulk lattice, in VASP (1 atoms): 16 s on 16 vCPUs (AMD EPYC).", "PBEsol relaxation of a slab, in VASP, 2 runs (78 to 104 atoms): 754 to 1,747 s each on 32 vCPUs (AMD EPYC, Intel Xeon).", "r²SCAN+rVV10 single point of a slab, in VASP (104 atoms): 10,167 s on 32 vCPUs (AMD EPYC).", "PBEsol relaxation of a slab, in VASP, 11 runs (6 to 16 atoms): 80 to 439 s each on 16 vCPUs (AMD EPYC, Intel Xeon).", "r²SCAN+rVV10 single point of a slab, in VASP, 13 runs (6 to 16 atoms): 150 to 784 s each on 16 vCPUs (AMD EPYC, Intel Xeon).", "PBEsol single point of a slab, in VASP, 3 runs (78 to 104 atoms): 2,482 to 3,989 s each on 32 vCPUs (AMD EPYC).", "PBEsol single point of a slab, in VASP, 11 runs (6 to 16 atoms): 47 to 409 s each on 16 vCPUs (AMD EPYC, Intel Xeon).", "RPBE single point of a slab, in VASP (104 atoms): 5,980 s on 32 vCPUs (AMD EPYC).", "RPBE single point of a slab, in VASP, 12 runs (6 to 16 atoms): 39 to 521 s each on 16 vCPUs (AMD EPYC, Intel Xeon).", "LDA single point of a slab, in VASP (104 atoms): 3,360 s on 32 vCPUs (AMD EPYC).", "LDA single point of a slab, in VASP, 11 runs (6 to 16 atoms): 32 to 295 s each on 16 vCPUs (AMD EPYC, Intel Xeon)."]}